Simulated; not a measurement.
{"formula": "Tl6CdI2Br6", "space_group": "Fm-3m", "property": "refractive index and optical absorption", "method": {"name": "r²SCAN with spin–orbit coupling, by independent particles, with the shift that would give HSE06's gap without the coupling, and without excitons, local fields or phonons", "program": "dft", "known_error": "In our tests it missed 15 measured gaps of compounds of Tl, Pb or Bi by 0.4 eV on average, mostly too low, and eight refractive indices were 4% too high."}, "notes": ["Each transition is smeared by 0.1 eV, which limits how well an onset is placed.", "In our tests on five halides of Tl or Pb, HSE06's gap with the coupling was 0.4 to 1.0 eV narrower than the measured one.", "The remaining notes are on the crystal's structure and ground state.", "Without spin–orbit coupling, the gap in r²SCAN+rVV10 of a halide of Tl or Pb is typically about 10% too narrow.", "With spin–orbit coupling a gap in r²SCAN+rVV10 is usually too narrow, so it needn't be nearer the real one than the gap without."], "caution": "Some of these results are doubtful; see the notes after them.", "values": {"refractive_index_at_long_wavelengths": 2.19, "electronic_permittivity": 4.8, "refractive_index_at_589_nm": 2.36, "abbe_number": null, "onset_of_direct_absorption_at_1_per_μm_eV": 2.68, "onset_above_band_gap_eV": 0.18, "onset_of_direct_absorption_at_10_per_μm_eV": 3.23, "direct_absorption_at_589_nm_per_μm": 0, "efficiency_of_an_ideal_solar_cell_0.5_μm_thick_by_direct_absorption_percent": 9.5}, "structure": {"cell": {"a": 13.351}, "sites": [["Tl", "24d", 0, 0.25, 0.25], ["Cd", "4a", 0, 0, 0], ["I", "8c", 0.25, 0.25, 0.25], ["Br", "24e", 0.2115, 0, 0]], "relaxed_in": "r²SCAN+rVV10", "starting_structure": "a calculated one, made by putting other elements into a structure from the Materials Project or the Crystallography Open Database and relaxing it with the learned potential PET-OMat"}, "ground_state": {"method": "r²SCAN+rVV10", "program": "dft", "energy_above_hull_meV_per_atom": 73, "magnetic_order": "none"}, "notes_on_the_results": {"notes": ["Every transition is moved up by 0.33 eV, which without the coupling would make the least direct gap 3.07 eV, as in HSE06. The coupling narrows r²SCAN's least direct gap by 0.57 eV, to 2.16 eV, which the shift makes 2.50 eV. It narrows r²SCAN's band gap by 0.57 eV, and the same change turns the 3.07 eV in HSE06 into 2.50 eV.", "Up to 9 eV, the mean ε₂, smoothed by 0.1 eV, has a peak of 7.6 at 5.1 eV.", "The index rises by 0.1900 from 656 to 486 nm, for an Abbe number of 7.2, which doesn't count, since the crystal absorbs at or near those wavelengths.", "Sunlight (AM1.5G) offers 6.2 mA/cm² above the band gap of 2.50 eV, of which a film 500 nm thick on a mirror, with no reflection at its front, absorbs 4.7. With only the radiative loss of a perfect absorber with that gap, a film's efficiency would be 9.5%.", "Without the coupling, by the same functional and shift, absorption would reach 1 per μm at 3.20 eV, which is 0.13 eV above its band gap of 3.07 eV; the index at 589 nm would be 2.26; the Abbe number would be 11.9; a film's efficiency would be 2.9%."]}, "run_times": {"this_property": ["r²SCAN single point, 2 runs (15 atoms): 14 s (16 k-points) and 22 s (4×4×4 k-mesh) on 4 vCPUs (Intel Xeon).", "r²SCAN single point with band energies, 2 runs (15 atoms, 16 k-points): 11 s (bands at 2 k-points) and 26 s (bands at 22 k-points) on 4 vCPUs (Intel Xeon).", "HSE06 single point with band energies (15 atoms, 16 k-points, bands at 1 k-point): 15 s on 16 vCPUs (Intel Xeon).", "r²SCAN+SOC single point with band energies (15 atoms, 16 k-points, with a search for the band edges over many further k-points): 16 s on 16 vCPUs (Intel Xeon).", "r²SCAN+SOC single point with independent-particle optics (15 atoms, 3×3×3 k-mesh, 15×15×15 k-mesh for the optics, 374 bands): 17 min on 16 vCPUs (Intel Xeon).", "r²SCAN single point with independent-particle optics (15 atoms, 3×3×3 k-mesh, 15×15×15 k-mesh for the optics, 187 bands): 64 s on 16 vCPUs (Intel Xeon).", "r²SCAN single point with independent-particle optics (15 atoms, 3×3×3 k-mesh, 187 bands, k·p interpolation between the k-points): 72 s on 4 vCPUs (Intel Xeon).", "Together these used 5.0 vCPU-hours."]}}